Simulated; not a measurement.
{"material": "amorphous La₀.₈Ti₀.₂O₁.₆ on 4H-SiC", "family": "amorphous insulators on GaN and silicon carbide", "design": {"channel": "4H-SiC", "host": "La", "guest": "Ti", "share": 0.2, "nitrogen": 0}, "what": "one cell of amorphous La₀.₈Ti₀.₂O₁.₆", "formula": "La28Ti7O56", "method": "Quenched from the melt with the learned potential PET-MAD, which also gave the vibrations, and relaxed with its cell in r²SCAN (our DFT code). The gap with vibrations is from one snapshot, so its difference from the gap at rest is noisy. A gap is at Γ. It passes over one filled level for every 20 anions, and up to as many empty ones that are spread over fewer than ten atoms. The optical permittivity is from r²SCAN in VASP.", "check_against_measurements": {"summary": "Barriers for holes were compared with 18 photoemission values from three groups, mostly of simple oxides on GaN. A change of insulator within one group's values was 0.63 eV off, against 1.03 eV for predicting no change, but among the metal oxides alone it was hardly better than predicting no change. Barriers for electrons failed the same check (1.6 eV off, no better than no change), and oxynitrides, the interface's own dipole and the other properties are unchecked.", "properties": {"barrier for holes": {"bar": "missed, with an error in a change of 0.63 eV, where 0.5 was allowed and predicting no change gives 1.03", "least_change_taken_as_resolved": "0.65 eV"}}, "failed": {"barrier for electrons": "an error in a change of 1.63 eV, against a bar of 0.50 and 1.60 for predicting no change"}}, "known_limit": "Against 12 measured cases on GaN and SiC, ten of this method's conduction edges were within about 0.8 eV, as often high as low. MgO's was about 3 eV too low, and that of an oxide of Al and Ti 1.5 eV too high. So a change in the barrier for electrons between insulators was no better than predicting none.", "caveats": ["By our own rule, a cell is partly crystallised if its cations' strongest Bragg peak is over half a perfect crystal's. Glassy ones have 0.15 to 0.4 of it, and some lie between.", "The hybrid's gaps of these glasses can miss those of real films by about 2 eV either way. Silica's is 9.9 eV against a measured 8.9 (Afanas'ev and Stesmans, 2000), and MgO's barriers on GaN are 2.3 eV for holes and 0.1 for electrons, against a measured 1.2 and 2.8 (Supardan and colleagues, 2019)."], "quench_ps": 13.8, "partly_crystallised": false, "density_g_cm3": 5.713, "optical_permittivity_zz": 4.223, "gap_ev": {"r2scan": 3.716, "hse06": 4.787, "dielectric_dependent_pbe0": 5.418, "dielectric_dependent_pbe0_with_vibrations": 5.095}, "cations": {"La": {"anions_around": 6.714, "median_bond_angstrom": 2.476}, "Ti": {"anions_around": 4.857, "median_bond_angstrom": 1.873}}, "largest_force_left_ev_angstrom": 0.037, "structure_from_learned_potential": {"lattice_angstrom": [[11.394, 0.0, 0.0], [0.0, 11.394, 0.0], [0.0, 0.0, 11.394]], "sites_fractional": [["O", 0.959, 0.7145, 0.3836], ["La", 0.5535, 0.1828, 0.7769], ["O", 0.7374, 0.7627, 0.4937], ["O", 0.8996, 0.1703, 0.0919], ["La", 0.0959, 0.8606, 0.3447], ["Ti", 0.9209, 0.8072, 0.8304], ["O", 0.7998, 0.9389, 0.8528], ["O", 0.2851, 0.3592, 0.1301], ["La", 0.5597, 0.0767, 0.4745], ["O", 0.5667, 0.872, 0.8518], ["La", 0.5972, 0.622, 0.4471], ["O", 0.046, 0.717, 0.7699], ["O", 0.0152, 0.3014, 0.287], ["O", 0.7198, 0.5299, 0.5976], ["O", 0.2446, 0.8728, 0.5148], ["La", 0.7018, 0.5205, 0.8032], ["Ti", 0.5923, 0.3521, 0.2818], ["O", 0.744, 0.3285, 0.3344], ["O", 0.7, 0.0231, 0.3249], ["O", 0.7962, 0.7041, 0.7895], ["O", 0.6795, 0.0527, 0.6491], ["La", 0.5541, 0.0227, 0.1731], ["La", 0.6095, 0.6435, 0.125], ["O", 0.2664, 0.3379, 0.3893], ["La", 0.9202, 0.5035, 0.2958], ["O", 0.5524, 0.5902, 0.9261], ["La", 0.3745, 0.8094, 0.2682], ["O", 0.3919, 0.1098, 0.0784], ["O", 0.3851, 0.3038, 0.7928], ["La", 0.0657, 0.3254, 0.0776], ["O", 0.523, 0.6872, 0.6428], ["La", 0.0117, 0.9995, 0.0419], ["O", 0.6939, 0.8612, 0.087], ["O", 0.0809, 0.517, 0.1619], ["La", 0.4196, 0.4217, 0.978], ["O", 0.0194, 0.9661, 0.8362], ["O", 0.9454, 0.9515, 0.2499], ["La", 0.7827, 0.8241, 0.3026], ["O", 0.7962, 0.2764, 0.7703], ["O", 0.1011, 0.3823, 0.8778], ["Ti", 0.3936, 0.7638, 0.5783], ["O", 0.2788, 0.5738, 0.9213], ["La", 0.2769, 0.5087, 0.2674], ["O", 0.9505, 0.4582, 0.4837], ["O", 0.9001, 0.1767, 0.5044], ["O", 0.9033, 0.8651, 0.6529], ["La", 0.8937, 0.0704, 0.6906], ["La", 0.6703, 0.8483, 0.671], ["O", 0.3159, 0.0232, 0.8545], ["O", 0.5721, 0.7765, 0.2846], ["O", 0.5045, 0.4451, 0.3775], ["La", 0.2074, 0.202, 0.8056], ["O", 0.3852, 0.6759, 0.443], ["O", 0.2101, 0.396, 0.6264], ["La", 0.9019, 0.6601, 0.5814], ["O", 0.4025, 0.0081, 0.3338], ["Ti", 0.6754, 0.9347, 0.9468], ["O", 0.6378, 0.09, 0.9774], ["La", 0.7757, 0.3377, 0.5574], ["O", 0.5993, 0.3483, 0.8873], ["O", 0.3749, 0.15, 0.5445], ["O", 0.1918, 0.7195, 0.235], ["O", 0.2013, 0.9679, 0.1503], ["La", 0.8772, 0.1448, 0.3022], ["La", 0.1794, 0.8901, 0.7441], ["Ti", 0.2619, 0.0373, 0.5081], ["O", 0.4271, 0.8806, 0.0685], ["La", 0.3939, 0.3563, 0.5517], ["O", 0.9341, 0.4857, 0.7258], ["La", 0.1256, 0.6803, 0.0415], ["La", 0.2907, 0.1749, 0.2446], ["O", 0.2288, 0.832, 0.9479], ["O", 0.4777, 0.9022, 0.5687], ["La", 0.4117, 0.7383, 0.8914], ["O", 0.4144, 0.6102, 0.1531], ["O", 0.5818, 0.272, 0.5885], ["O", 0.8774, 0.4016, 0.9602], ["O", 0.5993, 0.4079, 0.1315], ["O", 0.0182, 0.2398, 0.7168], ["Ti", 0.9445, 0.3559, 0.8087], ["O", 0.7421, 0.6041, 0.2736], ["O", 0.148, 0.1494, 0.0004], ["O", 0.1612, 0.0833, 0.3949], ["La", 0.7362, 0.2766, 0.0182], ["La", 0.0845, 0.2912, 0.4957], ["La", 0.1658, 0.5404, 0.7544], ["O", 0.5202, 0.2118, 0.2823], ["O", 0.9567, 0.7891, 0.9891], ["O", 0.1678, 0.0699, 0.6325], ["O", 0.2988, 0.7205, 0.7063], ["Ti", 0.3055, 0.9848, 0.0177]]}, "structure_after_r2scan": {"lattice_angstrom": [[11.704, -0.114, -0.005], [-0.114, 11.131, 0.241], [-0.005, 0.241, 11.431]], "sites_fractional": [["O", 0.955, 0.7081, 0.3775], ["La", 0.5048, 0.1658, 0.8008], ["O", 0.7385, 0.7673, 0.4933], ["O", 0.9007, 0.1653, 0.0864], ["La", 0.0969, 0.8559, 0.3452], ["Ti", 0.9235, 0.7894, 0.834], ["O", 0.7992, 0.9228, 0.8343], ["O", 0.2799, 0.357, 0.1337], ["La", 0.5604, 0.075, 0.4695], ["O", 0.5669, 0.88, 0.8492], ["La", 0.5944, 0.6244, 0.4446], ["O", 0.0648, 0.7097, 0.8201], ["O", 0.0072, 0.304, 0.2844], ["O", 0.7184, 0.516, 0.5808], ["O", 0.2482, 0.8754, 0.529], ["La", 0.6553, 0.5247, 0.7776], ["Ti", 0.6002, 0.3548, 0.2815], ["O", 0.7386, 0.3181, 0.3487], ["O", 0.6975, 0.0236, 0.3143], ["O", 0.8017, 0.6852, 0.7827], ["O", 0.7081, 0.0475, 0.618], ["La", 0.5584, 0.0301, 0.1611], ["La", 0.6094, 0.6406, 0.1241], ["O", 0.2632, 0.3427, 0.3875], ["La", 0.9146, 0.5029, 0.2921], ["O", 0.5403, 0.5914, 0.9292], ["La", 0.3755, 0.8104, 0.2645], ["O", 0.3975, 0.1343, 0.0651], ["O", 0.3672, 0.3137, 0.8006], ["La", 0.0685, 0.322, 0.0796], ["O", 0.5274, 0.6682, 0.6467], ["La", 0.0107, 0.9949, 0.0436], ["O", 0.6909, 0.8583, 0.0792], ["O", 0.0795, 0.515, 0.1629], ["La", 0.4146, 0.4134, 0.9834], ["O", 0.016, 0.9603, 0.8423], ["O", 0.9487, 0.95, 0.2507], ["La", 0.7822, 0.8239, 0.2987], ["O", 0.7883, 0.3568, 0.7823], ["O", 0.109, 0.3818, 0.877], ["Ti", 0.4013, 0.7596, 0.5888], ["O", 0.2752, 0.5765, 0.9339], ["La", 0.2708, 0.5129, 0.2577], ["O", 0.9403, 0.4488, 0.4812], ["O", 0.9111, 0.171, 0.4987], ["O", 0.9432, 0.8404, 0.657], ["La", 0.9123, 0.0475, 0.6742], ["La", 0.6734, 0.846, 0.6697], ["O", 0.324, 0.0411, 0.8463], ["O", 0.5717, 0.7727, 0.2816], ["O", 0.5084, 0.4483, 0.368], ["La", 0.1898, 0.2087, 0.7978], ["O", 0.3838, 0.6753, 0.4555], ["O", 0.2112, 0.3808, 0.6264], ["La", 0.8952, 0.6441, 0.5746], ["O", 0.4241, 0.0033, 0.3183], ["Ti", 0.6831, 0.9343, 0.9366], ["O", 0.6488, 0.0921, 0.9612], ["La", 0.7686, 0.3145, 0.5703], ["O", 0.5794, 0.3352, 0.8878], ["O", 0.3659, 0.1424, 0.5309], ["O", 0.1903, 0.7215, 0.2381], ["O", 0.2158, 0.9827, 0.1651], ["La", 0.8729, 0.1447, 0.2998], ["La", 0.1774, 0.887, 0.7588], ["Ti", 0.2429, 0.0399, 0.5195], ["O", 0.422, 0.8984, 0.0695], ["La", 0.391, 0.3539, 0.5447], ["O", 0.9878, 0.5067, 0.7144], ["La", 0.1141, 0.6784, 0.0327], ["La", 0.3055, 0.173, 0.2549], ["O", 0.2215, 0.8525, 0.9628], ["O", 0.4908, 0.8955, 0.5726], ["La", 0.4057, 0.748, 0.9219], ["O", 0.4139, 0.6226, 0.146], ["O", 0.5659, 0.2611, 0.6045], ["O", 0.9067, 0.4057, 0.9727], ["O", 0.6175, 0.4063, 0.1275], ["O", 0.984, 0.2432, 0.7343], ["Ti", 0.9512, 0.3829, 0.811], ["O", 0.7393, 0.6014, 0.2737], ["O", 0.1577, 0.1344, 0.9942], ["O", 0.1606, 0.079, 0.3929], ["La", 0.7446, 0.2888, 0.9915], ["La", 0.0784, 0.2968, 0.4893], ["La", 0.1872, 0.5398, 0.7549], ["O", 0.5204, 0.2159, 0.2826], ["O", 0.9409, 0.7824, 0.9971], ["O", 0.1428, 0.075, 0.635], ["O", 0.3118, 0.7291, 0.7228], ["Ti", 0.2973, 0.0105, 0.0206]]}, "run_times": ["r²SCAN and HSE06 on the channel's crystal in our DFT code (8 atoms): 8 s on 16 vCPUs (Intel Xeon).", "melt, quench and vibrations of the glass with PET-MAD, 6 runs (91 atoms): 893 to 1,368 s each on 4 vCPUs (AMD EPYC, Intel Xeon).", "r²SCAN relaxation of the glass in our DFT code, 6 runs (91 atoms): 183 to 804 s each on 16 vCPUs (AMD EPYC, Intel Xeon).", "levels of the glass in our DFT code, once with HSE06 and twice with dielectric-dependent PBE0, 6 runs (91 atoms): 216 to 385 s each on 16 vCPUs (AMD EPYC).", "melt and quench of the insulator on the channel with PET-MAD, 10 runs (271 atoms): 1,094 to 1,405 s each on 16 vCPUs (AMD EPYC).", "r²SCAN relaxation of the stack in our DFT code, 10 runs (367 atoms): 263 to 639 s each on 16 vCPUs (AMD EPYC, Intel Xeon)."]}